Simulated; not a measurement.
{"formula": "PdSe2", "space_group": "Pbca", "property": "the gap and the moments in a hybrid functional", "method": {"name": "a hybrid functional, starting from the crystal as relaxed in r²SCAN", "program": "dft", "settings": {"hybrid": "B3LYP"}, "run_in": "B3LYP", "as_run": ["The DFT code calculated the crystal as relaxed in r²SCAN, with no atom moved, in B3LYP, which has 20% exact exchange at every range, with parameters fitted to molecules."], "in_general": "Bands and any moments are made self-consistent in the hybrid from the ground state's magnetic order, with atoms held and without spin–orbit coupling. The less a crystal screens, the more exact exchange it needs. In our tests against 125 nonmagnetic solids' measured gaps, HSE06 was mostly nearer where PBE0 gave under 5 eV, which averaged 0.5 too wide. PBE0 was nearer above. Beyond 6.5 eV both fell short. The DFT code gives the levels and the moments, and our own scripts find the band edges among them."}, "notes": ["The DFT code calculated the crystal as relaxed in r²SCAN, with no atom moved, in B3LYP, which has 20% exact exchange at every range, with parameters fitted to molecules."], "structure": {"cell": {"a": 5.763, "b": 5.905, "c": 8.142}, "sites": [["Pd", "4a", 0, 0, 0], ["Se", "8c", 0.1113, 0.119, 0.4111]], "relaxed_in": "r²SCAN", "starting_structure": "a measured one from the Crystallography Open Database"}, "values": {"band_gap_by_B3LYP_in_eV": 1.37}, "notes_on_the_results": {"notes": ["Band gap (B3LYP): 1.37 eV, indirect, from Γ to a point near k = (0.35, 0.44, 0.03). The least direct gap is 1.95 eV, at a point near k = (0.29, 0, 0). r²SCAN's own gap is 0.36 eV, and its least direct gap is 0.92 eV. Here k is in the reciprocal axes of the conventional cell."]}, "run_times": {"this_calculation": ["B3LYP single point (12 atoms, 64 k-points): 54 s on 16 vCPUs (AMD EPYC).", "B3LYP single point with band energies (12 atoms, 64 k-points, bands at 5 k-points): 4.4 min on 16 vCPUs (Intel Xeon).", "Together these used 84 vCPU-minutes."]}}